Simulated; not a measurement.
{"formula": "CoRh2Pt", "space_group": "I-4m2", "property": "relaxed structure and formation energy", "method": {"name": "r²SCAN", "program": "dft", "known_error": "On magnetic metals in our tests, it missed measured formation enthalpies by 0.08 eV per atom and volumes by 2% on average. Its competing phases and elements may have used any of our builds. Put on one zero, their energies agreed within 0.13 meV per atom in nine of ten, but about one magnetic run in fifty ended in another state."}, "notes": ["A learned potential took the relaxation's first steps, and DFT finished it. No distortion of lower symmetry was looked for, except any that an order of spins or orbitals brings, so the crystal may be unstable against one.", "The values with spin–orbit coupling rest on a further run, with no atom moved and the spins started along c. All the others leave it out.", "The hull is built from a list of measured and predicted phases of these elements, in the same method. Most of those were relaxed by a learned potential and then loosely by DFT, which in a few left the potential's cell as it was.", "In our tests the cohesive energies of 22 transition metals missed by 0.4 eV per atom on average, and a compound carries its elements' errors in proportion.", "The states at the Fermi level are averaged over about 0.1 eV.", "A label such as Rh1 counts that element's sites, in the structure's order.", "The formation energy is relative to ferromagnetic fcc Co (lower in r²SCAN than its usual form), fcc Rh and fcc Pt.", "Our list of phases has no other structure of this formula, so none was compared.", "r²SCAN puts the magnetic metals Cr, Fe and Co too low in energy beside many of their compounds, so one that has been made can seem unstable, most of all where that element is among its competing phases. In our tests, the formation energies of CoSb, Co₂P, Zr₂Co, HfCo₂, FeGe, FeSi and Cr₃Si lay about 0.1 to 0.2 eV per atom above measured ones, but those of Pt's alloys with Cr or Fe (CrPt₃, FePt, FePt₃ and Fe₃Pt) lay about as far below.", "r²SCAN can give a metal moments that are too large, or that the real one lacks, and can choose the wrong order."], "values": {"formation_energy_eV_per_atom": -0.04, "energy_above_hull_meV_per_atom": 29, "cohesive_energy_eV_per_atom": 5.36, "band_gap_eV": 0.0, "states_at_fermi_level_per_eV_per_atom": 0.99, "unenhanced_sommerfeld_coefficient_mJ_per_K2_per_mol_of_atoms": 2.34, "density_g_per_cm3": 14.0, "volume_Å3_per_atom": 13.64, "magnetic_order": "ferromagnetic", "kind_of_order_is_decided_in_this_method": true, "net_moment_μB_per_formula_unit": 2.95, "formation_energy_with_spin_orbit_eV_per_atom": -0.041, "band_gap_with_spin_orbit_eV": 0.0, "states_at_fermi_level_with_spin_orbit_per_eV_per_atom": 0.98, "dimensions_of_bonding": 3, "is_polar": false, "nearest_neighbours_Å": {"Co–Pt": 2.67, "Co–Rh": 2.67, "Rh–Rh": 2.67}, "neighbours": {"Co": "8 Rh (4 at 2.67 and 4 at 2.70 Å) and 4 Pt at 2.67 Å [cuboctahedron]", "Rh1": "4 Rh at 2.67 Å, 4 Pt at 2.67 Å and 4 Co at 2.70 Å [cuboctahedron]", "Rh2": "4 Co at 2.67 Å, 4 Rh at 2.67 Å and 4 Pt at 2.70 Å [cuboctahedron]", "Pt": "4 Co at 2.67 Å and 8 Rh (4 at 2.67 and 4 at 2.70 Å) [cuboctahedron]"}, "shortest_distances_of_other_pairs_Å": {"Co–Co": 3.82, "Pt–Pt": 3.82}, "lowest_mixture_of_other_formulas": [{"formula": "Rh", "share_of_atoms": 0.5}, {"formula": "CoPt2", "space_group": "I4/mmm", "share_of_atoms": 0.3, "formation_energy_eV_per_atom": -0.152, "structure_is_from": "Alexandria"}, {"formula": "Co3Pt", "space_group": "P6_3/mmc", "share_of_atoms": 0.2, "formation_energy_eV_per_atom": -0.117, "structure_is_from": "the Materials Project"}], "energy_above_that_mixture_meV_per_atom": 29}, "structure": {"cell": {"a": 3.819, "c": 7.48}, "sites": [["Co", "2a", 0, 0, 0], ["Rh", "2b", 0, 0, 0.5], ["Rh", "2c", 0, 0.5, 0.25], ["Pt", "2d", 0, 0.5, 0.75]], "relaxed_in": "r²SCAN", "before_relaxation": {"source": "a calculated one from the Alexandria database", "space_group": "I-4m2", "cell": {"a": 3.818, "c": 7.623}, "sites": [["Co", "2a", 0, 0, 0], ["Rh", "2b", 0, 0, 0.5], ["Rh", "2c", 0, 0.5, 0.25], ["Pt", "2d", 0, 0.5, 0.75]]}}, "run_times": {"relaxation_and_ground_state": ["The learned potential PET-OMat, first guess at the structure, which DFT may not use (4 atoms): 8 s on 4 vCPUs (AMD EPYC).", "r²SCAN single point, 10 runs: from 9 s (4 atoms, 144 k-points, spin-polarised) to 79 s (16 atoms, 200 k-points, spin-polarised, light settings) on 4 vCPUs (Intel Xeon), summing to 5.2 min.", "r²SCAN single point, 4 runs (spin-polarised): from 10 s (8 atoms, 500 k-points, light settings) to 69 s (8 atoms, 882 k-points) on 16 vCPUs, summing to 3.2 min.", "r²SCAN relaxation (4 atoms, 800 k-points, spin-polarised, 5 steps): 31 s on 4 vCPUs (Intel Xeon).", "r²SCAN relaxation, 3 runs (spin-polarised): from 18 s (8 atoms, 384 k-points, 5 steps) to 31 s (8 atoms, 400 k-points, 5 steps) on 16 vCPUs, summing to 74 s.", "r²SCAN single point with band energies (4 atoms, 3,888 k-points, bands at 301 k-points, spin-polarised): 42 s on 16 vCPUs (Intel Xeon).", "r²SCAN single point with density of states (4 atoms, 15×15×15 k-mesh, spin-polarised): 41 s on 16 vCPUs (Intel Xeon).", "r²SCAN+SOC single point with density of states (4 atoms, 15×15×15 k-mesh): 74 s on 16 vCPUs (Intel Xeon).", "Together these used 2.3 vCPU-hours."]}}